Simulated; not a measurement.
{"material": "amorphous Nb₀.₈Zr₀.₂O₂.₄ on GaN", "family": "amorphous insulators on GaN and silicon carbide", "design": {"channel": "GaN", "host": "Nb", "guest": "Zr", "share": 0.2, "nitrogen": 0}, "what": "band alignment of amorphous Nb₀.₈Zr₀.₂O₂.₄ on GaN(0001)", "method": "The line-up is the mean of 10 stacks in r²SCAN, and the insulator's edges are the median of 6 vibrating cells in dielectric-dependent PBE0. All were quenched with the learned potential PET-MAD. The channel's edges are HSE06's, with spin–orbit coupling. The code is our DFT code, but for the channel's lattice and spin–orbit shift and the permittivity, which are VASP's. The interfaces are abrupt, with no interlayer. A stack has a gap if r²SCAN gives it over 0.3 eV at its one k-point. The others are averaged in, and the barriers are unsound if they are the majority. The optical permittivity is from r²SCAN in VASP.", "check_against_measurements": {"summary": "Barriers for holes were compared with 18 photoemission values from three groups, mostly of simple oxides on GaN. A change of insulator within one group's values was 0.63 eV off, against 1.03 eV for predicting no change, but among the metal oxides alone it was hardly better than predicting no change. Barriers for electrons failed the same check (1.6 eV off, no better than no change), and oxynitrides, the interface's own dipole and the other properties are unchecked.", "properties": {"barrier for holes": {"bar": "missed, with an error in a change of 0.63 eV, where 0.5 was allowed and predicting no change gives 1.03", "least_change_taken_as_resolved": "0.65 eV"}}, "failed": {"barrier for electrons": "an error in a change of 1.63 eV, against a bar of 0.50 and 1.60 for predicting no change"}}, "known_limit": "Against 12 measured cases on GaN and SiC, ten of this method's conduction edges were within about 0.8 eV, as often high as low. MgO's was about 3 eV too low, and that of an oxide of Al and Ti 1.5 eV too high. So a change in the barrier for electrons between insulators was no better than predicting none.", "caveats": ["By our own rule, a cell is partly crystallised if its cations' strongest Bragg peak is over half a perfect crystal's. Glassy ones have 0.15 to 0.4 of it, and some lie between.", "The hybrid's gaps of these glasses can miss those of real films by about 2 eV either way. Silica's is 9.9 eV against a measured 8.9 (Afanas'ev and Stesmans, 2000), and MgO's barriers on GaN are 2.3 eV for holes and 0.1 for electrons, against a measured 1.2 and 2.8 (Supardan and colleagues, 2019)."], "percent_of_stacks_with_a_gap": 100.0, "channel_gap_ev": 3.154, "values": {"electron_barrier_ev": 0.879, "hole_barrier_ev": 1.085, "insulator_gap_ev": 5.118}, "standard_errors_of_sampling": {"electron_barrier_ev": 0.137, "hole_barrier_ev": 0.093, "insulator_gap_ev": 0.166}, "partly_crystallised_but_counted_with_the_rest": {"stacks": "0 of 10", "cells_of_the_glass": "0 of 6"}, "definitions": "The barrier for holes is the channel's valence edge less the insulator's, and that for electrons is the insulator's conduction edge less the channel's. By our own rule, the glass's valence edge passes over one filled level for every 20 anions, which in oxides usually puts it 0.2 to 0.7 eV under the highest, and with nitrogen can put it further. Its conduction edge passes over up to as many empty levels that are spread over fewer than ten atoms.", "run_times": ["r²SCAN and HSE06 on the channel's crystal in our DFT code (4 atoms): 11 s on 16 vCPUs (Intel Xeon).", "melt, quench and vibrations of the glass with PET-MAD, 6 runs (102 atoms): 2,192 to 2,818 s each on 4 vCPUs (AMD EPYC).", "r²SCAN relaxation of the glass in our DFT code, 6 runs (102 atoms): 332 to 921 s each on 16 vCPUs (AMD EPYC, Intel Xeon).", "levels of the glass in our DFT code, once with HSE06 and twice with dielectric-dependent PBE0, 6 runs (102 atoms): 300 to 539 s each on 16 vCPUs (AMD EPYC).", "melt and quench of the insulator on the channel with PET-MAD, 10 runs (279 atoms): 757 to 2,147 s each on 16 vCPUs (AMD EPYC, Intel Xeon).", "r²SCAN relaxation of the stack in our DFT code, 10 runs (369 atoms): 416 to 906 s each on 16 vCPUs (AMD EPYC, Intel Xeon)."]}